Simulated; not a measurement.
{"title": "Diffusion of Cd through hexagonal NbN, by Nb vacancies", "series": ["Cd in conducting nitrides, on a metal's site", "Guests in hexagonal NbN, on the Nb site"], "method": "Plane-wave PAW DFT in our DFT code, in a neutral periodic cell of the ideal crystal, of fixed size, at 0 K, with no zero-point energy or spin–orbit coupling. The learned potential PET-OMat-S 1.0 proposed starting structures, and gives none of the values. r²SCAN relaxed them with quicker settings: a 2×2×2 k-mesh, a smearing of 0.2 eV, coarser grids, larger cores for a host's late metals, and plane waves that fade out around 390 eV. r²SCAN's energies are single points at those structures, on a 6×6×6 mesh (interpolated from a coarser one) with that cutoff at 510 eV and a search for lower electronic and magnetic states, and are extrapolated from a smearing of 0.1 eV to none. PBEsol, RPBE and optB86b-vdW gave single points on the coarse mesh, with spin only where r²SCAN has moments and with those structures stretched to each one's own lattice, and take r²SCAN's correction for the mesh.", "search": "The potential found 10 forms and tried 42 paths between them. r²SCAN then made 9 relaxations, screened the saddles that could matter by single points, and made 6 climbing-image elastic bands, from bent starts. No saddle's vibrations were calculated. The search allows one vacancy, within 5.2 Å of the guest, and at most one host atom on a wrong site, so it leaves out clusters of vacancies. This is diffusion through the perfect lattice, while in a real film grain boundaries are often much faster.", "definitions": "The migration barrier is the highest saddle of the lowest path found on which the guest can travel without end, over the defect's lowest form. The pair has to travel as a whole, so the vacancy must also get round the guest, or leave it and come back. A binding energy is positive where the two attract. The activation energies are the highest saddle over the lone guest on its site, with and without the cost of making the vacancy, and hold at low temperature while few guests are paired. But where a vacancy costs less than the binding energy, most guests on these sites are paired in equilibrium, so the one with equilibrium vacancies counts from the pair, and equals the migration barrier. Clusters aren't allowed for. A guest that prefers another sort of site has to pay that difference too. A removed host atom goes to a reservoir at either of two limits. Each is where the host meets that pure element (body-centred cubic Nb; N₂ gas) or, if that comes first, where the other element's vacancies cost nothing. Each method has its own limits, which are named as in r²SCAN. These are outer bounds, which ignore antisites, the host's other compounds and any that the guest would form. A relaxation volume is by how much the defect would swell the crystal at a fixed shape (which the bulk modulus also assumes), and directions are on the conventional cell's three axes.", "known_errors": "Against measurements, the main method's activation energies with equilibrium vacancies, taken at a pure element's chemical potential or midway between the two and not at these records' narrower limits, were 51% off on average (2.25 eV, and at worst 101% too high, for Mo in MoSi₂) for 10 cases in TiC, ZrC, NbC, NiAl, MoSi₂, TiSi₂, CoSi₂ and TiN, and 9 were too high. That misses our mark for the values. The other functionals erred alike. The cell's size and the search's limits explain a part. The rest, which wasn't tested, is probably that real samples are off stoichiometry, and diffuse by clusters of defects or along boundaries. So diffusion in a real film may be many decades faster. The barrier wasn't checked apart from the other terms. In tests, a final mesh 1.6 times as dense moved 9 barriers by 0.01 eV on average (0.4% of their size, and 0.03 eV at most), and 21 vacancies' formation energies by 0.03 eV on average (1.4% of their size, and 0.13 eV at most). Cells of twice the size moved 14 barriers by 0.09 eV on average (3.0% of their size, and 0.39 eV at most), and 12 vacancies' formation energies by 0.07 eV on average (2.3% of their size, and 0.29 eV at most). VASP in our DFT code's place moved 7 barriers by 0.01 eV on average (0.3% of their size, and 0.02 eV at most), and 4 vacancies' formation energies by 0.01 eV on average (0.3% of their size, and 0.02 eV at most). The search can miss a lower path or form. Of 53 routes that a test searched again, twice as hard and with other potentials, 4 ended with a saddle or a resting form over 0.1 eV lower, and 2 with one that much higher, by up to 23% of the barrier. Binding energies are less sure in proportion. The denser mesh moved 7 of them by 0.03 eV on average (9% of their size, and 0.06 eV at most), and the larger cells moved 10 by 0.04 eV (10%, and 0.14 eV at most).", "host": {"name": "hexagonal NbN", "structure": "WC type", "space_group": "P-6m2 (187)", "r²SCAN lattice constants, Å": [2.953, 2.953, 2.876], "r²SCAN bulk modulus, GPa": 332, "supercell": "128 sites, at least 11.5 Å from their images", "formation energy, eV per atom": {"r²SCAN": -1.33, "PBEsol": -1.33, "RPBE": -0.95, "optB86b-vdW": -1.34}, "r²SCAN mean Bader charges, e": {"Nb": 1.59, "N": -1.59}, "r²SCAN chemical potentials, in eV from the pure elements'": {"Nb-rich": {"Nb": 0.0, "N": -2.66}, "N-rich": {"Nb": -2.66, "N": 0.0}}}, "values": {"migration barrier, eV": {"r²SCAN": 3.18, "PBEsol": 3.08, "RPBE": 2.99, "optB86b-vdW": 3.06}, "vacancy's formation energy, eV": {"against pure Nb": {"r²SCAN": 3.69, "PBEsol": 3.69, "RPBE": 3.07, "optB86b-vdW": 3.71}, "Nb-rich": {"r²SCAN": 3.69, "PBEsol": 3.69, "RPBE": 3.07, "optB86b-vdW": 3.71}, "N-rich": {"r²SCAN": 1.03, "PBEsol": 1.03, "RPBE": 1.17, "optB86b-vdW": 1.04}}, "activation energy with equilibrium vacancies, eV": {"Nb-rich": {"r²SCAN": 6.18, "PBEsol": 6.19, "RPBE": 5.45, "optB86b-vdW": 6.18}, "N-rich": {"r²SCAN": 3.52, "PBEsol": 3.53, "RPBE": 3.54, "optB86b-vdW": 3.51}}, "binding energy of the lowest pair, eV": {"r²SCAN": 0.69, "PBEsol": 0.58, "RPBE": 0.61, "optB86b-vdW": 0.59}, "activation energy at a fixed concentration of vacancies, eV": {"r²SCAN": 2.49, "PBEsol": 2.5, "RPBE": 2.38, "optB86b-vdW": 2.47}, "r²SCAN binding energy of a pair 5.11 Å apart, partly with the quicker settings, eV": 0.04, "the path's highest hop that moves the guest": {"in which": "the guest moves 2.8 Å", "its top over the lowest pair, eV": {"r²SCAN": 1.31, "PBEsol": 1.36, "RPBE": 1.26, "optB86b-vdW": 1.34}}, "directions": "That barrier is for travel within the (0 0 1) plane or any equivalent. A vacancy that goes further than 5.2 Å from the guest wasn't tried, and might open more directions at that barrier.", "migration barrier in all three dimensions (an upper bound), eV": {"r²SCAN": 3.75, "PBEsol": 3.63, "RPBE": 3.4, "optB86b-vdW": 3.57}, "agreement": "r²SCAN, PBEsol, RPBE and optB86b-vdW put the migration barrier from 2.99 to 3.18 eV, a spread of 6% of r²SCAN's value."}, "rates": {"about": "Each is log₁₀ of a rate in s⁻¹, as ν exp(−E/kT) with that functional's energy. ν is 4.5 THz, the frequency in a sine-shaped well of the limiting hop's r²SCAN height, length and mass. That leaves out the entropy and the number of equivalent hops, which can add two or more decades, and an error of 0.1 eV is 0.75 decades at 400 °C.", "one pair's passages over the highest saddle": {"100 °C": {"r²SCAN": -30.3, "PBEsol": -29.0, "RPBE": -27.8, "optB86b-vdW": -28.7}, "400 °C": {"r²SCAN": -11.2, "PBEsol": -10.4, "RPBE": -9.8, "optB86b-vdW": -10.3}, "800 °C": {"r²SCAN": -2.3, "PBEsol": -1.8, "RPBE": -1.4, "optB86b-vdW": -1.7}}}, "the lowest form, in r²SCAN": {"form": "The guest is on a site of Nb, 0.08 Å from its centre. Empty site: Nb (2.9 Å from the guest).", "guest's nearest atoms' distances, Å": {"N": [2.3, 2.3, 2.37, 2.37, 2.41, 2.41], "Nb": [2.84, 2.85, 2.85, 2.95]}, "guest's Bader charge, e": 0.89, "guest's Bader volume, Å³": 13.2, "guest's moment, μB": 0.04, "relaxation volume, Å³": -1.4, "atoms around the guest (x y z from it, Å)": "N 1.41 -0.94 -1.55; N 1.41 -0.94 1.55; N -0.06 1.83 -1.50; N -0.06 1.83 1.50; N -1.66 -0.90 -1.51; N -1.66 -0.90 1.51; Nb 1.41 -2.46 0.00; Nb -0.08 0.00 2.85; Nb -0.08 0.00 -2.85; Nb 1.43 2.59 0.00; Nb -1.56 -2.55 0.00; Nb -1.54 2.59 0.00; Nb -3.04 0.00 0.00"}, "the highest saddle, in r²SCAN": {"on a hop in which": "an atom of Nb moves 2.86 Å", "that atom's nearest atoms' distances, Å": {"N": [1.99, 1.99, 2.37, 2.37, 2.55, 2.56], "Nb": [2.49]}, "guest's nearest atoms' distances, Å": {"N": [2.3, 2.3, 2.37, 2.37, 2.42, 2.42], "Nb": [2.85, 2.85, 2.86, 2.95]}, "guest's Bader charge, e": 0.89, "guest's Bader volume, Å³": 13.1, "guest's moment, μB": 0.06, "relaxation volume, Å³": 1.3, "atoms around the guest (x y z from it, Å)": "N 1.39 -0.95 -1.57; N 1.39 -0.95 1.57; N -0.10 1.83 -1.49; N -0.10 1.84 1.49; N -1.65 -0.91 -1.52; N -1.65 -0.91 1.52; Nb -0.10 -0.01 -2.85; Nb -0.10 -0.01 2.85; Nb 1.40 -2.49 0.00; Nb 1.36 2.62 0.00; Nb -3.00 -0.01 0.00; Nb -1.56 -2.58 0.00; Nb -1.58 2.59 0.00"}, "path": {"about": "Energies here are r²SCAN's with the quicker settings, over form A, which is the lowest with the final ones. These hops can be repeated without end, and each round advances the guest by 2.56 Å along [1 -1 0] on average.", "forms": {"A": {"energy, eV": 0.0, "form": "The guest is on a site of Nb, 0.08 Å from its centre. Empty site: Nb (2.9 Å from the guest)."}, "B": {"energy, eV": 0.66, "form": "The guest is on a site of Nb, 0.0 Å from its centre. Empty site: Nb (5.1 Å from the guest)."}}, "hops": [{"from": "A", "to": "B", "in which": "an atom of Nb moves 2.86 Å", "top, eV": 3.14}, {"from": "B", "to": "A", "in which": "an atom of Nb moves 2.86 Å", "top, eV": 3.14}, {"from": "A", "to": "A", "in which": "an atom of Nb moves 2.8 Å", "top, eV": 2.41}, {"from": "A", "to": "A", "in which": "the guest moves 2.8 Å", "top, eV": 1.32}]}, "run_times": ["r²SCAN relaxation of the perfect supercell, in our DFT code (128 atoms): 78 s on 16 vCPUs (AMD EPYC).", "r²SCAN single points at the full cutoff, on the fine mesh with a search for lower electronic states, and on the coarse mesh, in our DFT code, 2 runs (127 to 128 atoms): 542 to 914 s each on 16 vCPUs (AMD EPYC).", "single points in PBEsol, RPBE, optB86b-vdW, in our DFT code, 2 runs (127 to 128 atoms): 111 to 141 s each on 8 vCPUs (AMD EPYC).", "relaxations of a reference crystal or molecule in each functional, in our DFT code, 8 runs (1 to 2 atoms): 7 to 19 s each on 8 vCPUs (AMD EPYC).", "a search for forms and paths with the learned potential PET-OMat-S 1.0, which only proposes structures (127 atoms): 413 s on 8 vCPUs (Intel Xeon).", "a stretch of the search for the lowest path, which is many r²SCAN relaxations and elastic bands, in our DFT code (127 atoms): 184 s on one H100.", "r²SCAN single points at the full cutoff, on the fine mesh with a search for lower electronic states, and on the coarse mesh, in our DFT code, 6 runs (127 to 128 atoms): 48 to 125 s each on one H100.", "single points in PBEsol, RPBE, optB86b-vdW, in our DFT code, 2 runs (127 to 128 atoms): 34 to 118 s each on one H100.", "a search for single sites' forms with the learned potential PET-OMat-S 1.0, which only proposes structures, 2 runs (127 to 128 atoms): 45 to 329 s each on 4 vCPUs (AMD EPYC, Intel Xeon).", "r²SCAN relaxations of one site, in our DFT code, 2 runs (127 to 128 atoms): 106 to 108 s each on 8 vCPUs (AMD EPYC, AMD EPYC 9755)."]}